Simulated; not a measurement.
{"formula": "NaWSbO6", "space_group": "Imma", "property": "relaxed structure and formation energy", "method": {"name": "r²SCAN", "program": "our DFT code", "known_error": "On oxides and halides in our tests, it missed measured formation enthalpies by 0.07 eV per atom and volumes by 1% on average. Its competing phases and elements may have used any of our builds. Put on one zero, their energies agreed within 0.13 meV per atom in nine of ten, but about one magnetic run in fifty ended in another state."}, "notes": ["A learned potential took the relaxation's first steps, and DFT finished it. No distortion of lower symmetry was looked for, except any that an order of spins or orbitals brings, so the crystal may be unstable against one.", "The values with spin–orbit coupling rest on a further run, with no atom moved. All the others leave it out. In our tests on six compounds, our DFT code and VASP differed by 0.01 eV per atom on average in the coupling's effect on the formation energy.", "The hull is built from a list of measured and predicted phases of these elements, in the same method. Most of those were relaxed by a learned potential and then loosely by DFT, which in a few left the potential's cell as it was.", "In our tests the cohesive energies of 22 transition metals missed by 0.4 eV per atom on average, and a compound carries its elements' errors in proportion.", "A label such as O1 counts that element's sites, in the structure's order.", "The formation energy is relative to bcc Na, bcc W, rhombohedral Sb and O₂ molecules.", "Our list of phases has no other structure of this formula, so none was compared.", "The relaxed crystal is itself among the listed phases, one from the Materials Project.", "In a wide-gap oxide of Ti, V, Nb, Ta, Mo or W, the gap in r²SCAN is typically 0 to 15% below the measured edge of absorption, by our tests.", "With spin–orbit coupling a gap in r²SCAN is usually too narrow, so it needn't be nearer the real one than the gap without."], "structure": {"cell": {"a": 7.185, "b": 7.312, "c": 10.272}, "sites": [["Na", "4a", 0, 0, 0], ["W", "4b", 0, 0, 0.5], ["Sb", "4c", 0.25, 0.25, 0.25], ["O", "4e", 0, 0.25, 0.1707], ["O", "4e", 0, 0.25, 0.5542], ["O", "16j", 0.1899, 0.0581, 0.3779]], "relaxed_in": "r²SCAN", "before_relaxation": {"source": "a calculated one from the Materials Project", "space_group": "Imma", "cell": {"a": 7.271, "b": 7.431, "c": 10.405}, "sites": [["Na", "4a", 0, 0, 0], ["W", "4b", 0, 0, 0.5], ["Sb", "4c", 0.25, 0.25, 0.25], ["O", "4e", 0, 0.25, 0.1694], ["O", "4e", 0, 0.25, 0.5544], ["O", "16j", 0.1923, 0.0568, 0.3775]]}}, "values": {"formation_energy_eV_per_atom": -1.999, "energy_above_hull_meV_per_atom": 22, "cohesive_energy_eV_per_atom": 5.18, "band_gap_eV": 3.37, "gap_is_direct": false, "least_direct_gap_eV": 3.46, "density_g_per_cm3": 5.23, "volume_Å3_per_atom": 14.99, "magnetic_order": "none", "formation_energy_with_spin_orbit_eV_per_atom": -1.989, "band_gap_with_spin_orbit_eV": 3.27, "least_direct_gap_with_spin_orbit_eV": 3.33, "dimensions_of_bonding": 3, "is_polar": false, "nearest_neighbours_Å": {"W–O": 1.9, "Sb–O": 1.97, "Na–O": 2.53}, "neighbours": {"Na": "6 O (2 at 2.53 and 4 at 2.59 Å)", "W": "6 O (4 at 1.90 and 2 at 1.91 Å) [WO₆ octahedron]", "Sb": "6 O at 1.97 Å [SbO₆ octahedron, angles 86 to 94°]", "O1": "2 Sb at 1.97 Å (131° apart) and 2 Na at 2.53 Å", "O2": "2 W at 1.91 Å (146° apart)", "O3": "1 W at 1.90 Å, 1 Sb at 1.97 Å (W–O–Sb 139°) and 1 Na at 2.59 Å"}, "shortest_distances_of_other_pairs_Å": {"Na–W": 3.59, "Sb–Sb": 3.59, "Na–Sb": 3.63, "W–Sb": 3.63, "Na–Na": 3.66, "W–W": 3.66}, "lowest_mixture_of_other_formulas": [{"formula": "NaSbO3", "space_group": "R-3", "share_of_atoms": 0.556, "formation_energy_eV_per_atom": -1.789, "structure_is_from": "the Materials Project"}, {"formula": "WO3", "space_group": "Pbcn", "share_of_atoms": 0.444, "formation_energy_eV_per_atom": -2.313, "structure_is_from": "the Materials Project"}], "energy_above_that_mixture_meV_per_atom": 22}, "notes_on_the_results": {"notes": ["Through its 6 O, Na shares edges with 2 W and 4 Sb, and corners with 2 Na (Na–O–Na 92°). Through its 6 O, W shares edges with 2 Na, and corners with 2 W (W–O–W 146°) and 4 Sb. Through its 6 O, Sb shares edges with 4 Na, and corners with 4 W and 2 Sb (Sb–O–Sb 131°).", "No moments survive from a start with parallel spins.", "The band gap is indirect, from a point near k = (0, 0.67, 0) to Γ. The least direct gap lies at the zone-boundary point k = (0, 0, 1). Here k is in the reciprocal axes of the conventional cell."]}, "run_times": {"relaxation_and_ground_state": ["The learned potential PET-MAD, first guess at the structure, which DFT may not use (18 atoms): 15 s on 4 vCPUs (AMD EPYC).", "Our DFT code, r²SCAN single point, 2 runs (18 atoms): 12 s (144 k-points) and 13 s (48 k-points, spin-polarised) on 4 vCPUs (Intel Xeon).", "Our DFT code, r²SCAN relaxation (18 atoms, 48 k-points, 5 steps): 19 s on 4 vCPUs (Intel Xeon Platinum 8375C).", "Our DFT code, r²SCAN single point with band energies, 2 runs (18 atoms, 48 k-points): 18 s (bands at 54 k-points) and 18 s (bands at 25 k-points) on 4 vCPUs.", "Our DFT code, r²SCAN single point (18 atoms, 3×3×3 k-mesh): 7 s on 4 vCPUs (AMD EPYC).", "Our DFT code, r²SCAN+SOC single point with band energies (18 atoms, 3×3×3 k-mesh, bands at 10 k-points): 29 s on 4 vCPUs (Intel Xeon 6975P-C).", "Our DFT code, r²SCAN+SOC single point with band energies (18 atoms, 3×3×3 k-mesh, with a search for the band edges over many further k-points): 5 s on 16 vCPUs (AMD EPYC).", "Together these used 10 vCPU-minutes."]}}